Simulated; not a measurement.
{"formula": "CsCuScS3", "space_group": "Cmcm", "property": "magnetic ordering temperature, exchange couplings and magnons", "method": {"name": "r²SCAN linear response, with a classical Monte Carlo", "program": "The DFT code and UppASD 6.0.2"}, "notes": ["The spins are turned slightly, with all the electrons free to relax, and the energy is mapped on E = −Σ J e·e over pairs of unit vectors, so a positive J favours parallel spins.", "The Curie–Weiss temperature is much rougher than an ordering temperature, and can have the wrong sign where couplings compete.", "A coupling's neighbours are the number of such pairs that an atom of its first site has, on average.", "An element's sites are numbered as they come in the structure.", "The remaining notes are on the crystal's structure and ground state.", "r²SCAN can give a metal moments that are too large, or that the real one lacks, and can choose the wrong order."], "caution": "Some of these results are doubtful; see the notes after them.", "structure": {"cell": {"a": 3.809, "b": 15.226, "c": 10.112}, "sites": [["Cs", "4c", 0, 0.2611, 0.25], ["Cu", "4c", 0, 0.5419, 0.25], ["Sc", "4a", 0, 0, 0], ["S", "4c", 0, 0.9583, 0.25], ["S", "8f", 0, 0.3894, 0.5512]], "relaxed_in": "r²SCAN", "starting_structure": "a calculated one, made by putting other elements into a structure from the Materials Project or the Crystallography Open Database and relaxing it with the learned potential PET-OMat"}, "values": {"neel_temperature_K": 46, "mean_field_temperature_K": 90, "curie_weiss_temperature_K": 76, "model_keeps_the_order": true, "magnon_bandwidth_meV": 116, "mean_spins_with_what_they_induce_μB": {"Cu": 0.78}, "chief_couplings": [{"pair": "Cu–Cu", "distance_Å": 3.81, "neighbours": 2, "spins": "parallel", "J_meV": 9.8}, {"pair": "Cu–Cu", "distance_Å": 5.21, "neighbours": 2, "spins": "parallel", "J_meV": 0.8}, {"pair": "Cu–Cu", "distance_Å": 6.46, "neighbours": 4, "spins": "parallel", "J_meV": 0.9}, {"pair": "Cu–Cu", "distance_Å": 7.62, "neighbours": 2, "spins": "parallel", "J_meV": -0.7}, {"pair": "Cu–Cu", "distance_Å": 8.33, "neighbours": 4, "spins": "opposed", "J_meV": -0.36}, {"pair": "Cu–Cu", "distance_Å": 9.23, "neighbours": 4, "spins": "parallel", "J_meV": -0.45}, {"pair": "Cu–Cu", "distance_Å": 11.43, "neighbours": 2, "spins": "parallel", "J_meV": -0.6}]}, "ground_state": {"method": "r²SCAN", "program": "dft", "energy_above_hull_meV_per_atom": 22, "magnetic_order": "antiferromagnetic", "kind_of_order_is_decided_in_this_method": false}, "notes_on_the_results": {"notes": ["In this calculation it is a metal. The moments on S1 (0.20 μB) and S2 (0.12 μB) count as induced, and not as spins. Induced moments are by Hirshfeld's partitioning.", "All of one atom's couplings add up to: Cu +23.3 meV. In such a sum each counts as positive where it favours this order. The model fades them out between 12 and 24 Å, and each sum is of the faded ones, though the chief couplings are given whole. In the model, parallel spins lie 1.8 meV per spin above this order, with the structure held.", "In the model this order is stable against every small turn, so no spiral, canting or other order lies lower.", "Moments this small change their size as they turn, which the model leaves out, so the temperatures may be wrong by a factor of two or more.", "The magnons are from linear spin-wave theory without anisotropy, and long waves travel at 6.6 km/s in the fastest direction. The long waves' speed in the slowest direction couldn't be settled. But the long waves depend too much on distant couplings for that to be given as a value. The higher magnons would be broadened by the electrons' spin flips. The model holds these small moments at a fixed size, so its magnons may be far off.", "The response is on a k-mesh of 200 points, with a smearing of 0.1 eV.", "A metal's distant couplings converge slowly. In our test on 142 metals of up to 16 atoms, by the force theorem, a k-mesh 1.5 times as fine, with the couplings faded out by 36 Å, changed the mean-field temperature by a median 1%. It changed those stiffnesses and magnon speeds that we would give as values by a median 3%, and one in ten by over 14%, and it reversed the order's stability against small turns in 9 of the metals.", "The remaining notes are on the crystal's structure and ground state.", "The magnetic order is undecided, since the lowest states are too close to rank with confidence."]}, "run_times": {"this_property": ["r²SCAN single point (24 atoms, 36 k-points, spin-polarised, light settings): 12 s on 16 vCPUs (Intel Xeon).", "r²SCAN single point with exchange couplings (24 atoms, 200 k-points, spin-polarised): 17 min on 16 vCPUs (Intel Xeon).", "UppASD, classical Heisenberg Monte Carlo temperature scan with the model's ground state and spin waves (4 spins and 788 couplings per cell, supercells of some thousands of spins): 3.0 min on 2 vCPUs (AMD EPYC).", "Together these used 4.7 vCPU-hours."]}}